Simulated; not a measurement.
{"formula": "C6H10N4O4", "space_group": "P-1", "property": "band gap under pressure", "method": {"name": "r²SCAN+rVV10, from cells of slightly less and more volume with the shape and atoms relaxed, at 0 K", "program": "dft", "known_error": "In our tests of r²SCAN on nine mostly stiff crystals without moments, the gap's dE/d ln V was on average 1.0 eV from the measured one and its dE/dP 7 meV per GPa, though a soft crystal's error per GPa can be many times that."}, "notes": ["Its molecules, chains or layers are only weakly bound to one another, so the modulus, and any slope per GPa, is rough."], "caution": "Some of these results are doubtful; see the notes after them.", "values": {"gap_slope_with_pressure_meV_per_GPa": -17.6, "gap_slope_with_log_volume_eV": 0.27, "least_direct_gap_slope_with_log_volume_eV": 0.16, "hydrostatic_bulk_modulus_GPa": 15.5}, "structure": {"cell": {"a": 7.06, "b": 7.341, "c": 8.51, "alpha": 88.39, "beta": 85.49, "gamma": 68.49}, "sites": [["C", "2i", 0.1495, 0.1106, 0.1085], ["C", "2i", 0.1569, 0.574, 0.2419], ["C", "2i", 0.185, 0.8836, 0.3153], ["C", "2i", 0.248, 0.6276, 0.5072], ["C", "2i", 0.2735, 0.9509, 0.5523], ["C", "2i", 0.2928, 0.7596, 0.6097], ["H", "2i", -0.0038, 0.6298, 0.2177], ["H", "2i", 0.0408, 0.2363, 0.1731], ["H", "2i", 0.1146, 0.1135, 0.9867], ["H", "2i", 0.1976, 0.4292, 0.294], ["H", "2i", 0.2508, 0.5691, 0.1332], ["H", "2i", 0.3048, 0.1037, 0.1172], ["H", "2i", 0.2929, 0.2129, 0.5957], ["H", "2i", 0.3544, 0.0407, 0.7498], ["H", "2i", 0.3823, 0.423, 0.823], ["H", "2i", 0.4774, 0.2916, 0.9657], ["O", "2i", 0.1313, 0.9317, 0.1715], ["O", "2i", 0.2563, 0.4629, 0.5448], ["O", "2i", 0.3937, 0.7905, 0.8476], ["O", "2i", 0.405, 0.2954, 0.8722], ["N", "2i", 0.1949, 0.6997, 0.3564], ["N", "2i", 0.2181, 0.0082, 0.4054], ["N", "2i", 0.3066, 0.0789, 0.6404], ["N", "2i", 0.3527, 0.6844, 0.7512]], "relaxed_in": "r²SCAN+rVV10", "starting_structure": "a measured one from the Crystallography Open Database"}, "ground_state": {"method": "r²SCAN+rVV10", "program": "dft", "energy_above_hull_meV_per_atom": 257, "band_gap_eV": 1.74, "magnetic_order": "none"}, "notes_on_the_results": {"notes": ["With 2% less and more volume (steps of 0.02 in ln V), and the shape and atoms relaxed, the pressure changes by +0.34 and −0.28 GPa, which is a bulk modulus of 15.5 GPa. Each 1% of volume changes a by 0.52%, b by 0.18% and c by 0.24%, and the angles too.", "The r²SCAN+rVV10 gap changes by −7 meV when squeezed and by +4 meV when stretched, so dE/d ln V is 0.27 eV and dE/dP is −17.6 meV per GPa.", "The least direct gap changes by −3 meV when squeezed and by +3 meV when stretched, so its dE/d ln V is 0.16 eV and its dE/dP is −10.5 meV per GPa.", "A slope of under 1 eV in the volume is within the method's error, so even its sign is unsure.", "The remaining notes are on the crystal's structure and ground state.", "Its volume ends 9% smaller than in the measured structure from which it began. The calculation leaves out thermal and zero-point expansion.", "Another structure of this formula, a measured one (COD 4504947) in space group P-1 too, made of separate C₃H₃O₃N₃ and C₃H₇ON groups, lies 148 meV per atom below the crystal.", "In our tests on crystals of molecules, so narrow a gap in r²SCAN+rVV10 was typically 25 to 40% narrower than HSE06's, which may itself be too narrow."]}, "run_times": {"this_property": ["r²SCAN+rVV10 relaxation in a fixed cell, 11 runs (48 atoms, 120 k-points): from 39 s (1 step) to 3.8 min (10 steps) on 16 vCPUs (Intel Xeon), summing to 24 min.", "r²SCAN+rVV10 single point with band energies, 3 runs (48 atoms, 24 k-points, bands at 49 k-points): 8 to 33 s each on 16 vCPUs, summing to 73 s.", "Together these used 6.8 vCPU-hours."]}}